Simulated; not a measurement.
{"formula": "InPS4", "space_group": "I-4", "property": "lattice thermal conductivity", "of": {"temperature_K": 300}, "method": {"name": "the phonons' Boltzmann equation with three-phonon, four-phonon and isotope scattering, and wave-like tunnelling between branches, on forces from r²SCAN", "program": "The DFT code, phono3py 4.13 and FourPhonon 1.3, with our own scripts for the force constants", "known_error": "In our test of r²SCAN near 300 K on 44 crystals that are bonded in three dimensions, it lay typically 13% above single crystals' measured values and 50% above polycrystals', and one in ten was off by a factor of 2."}, "notes": ["The conductivity is a mean over directions, for the perfect lattice as it is at 0 K, whether or not that survives to this temperature.", "The force constants were fitted to the forces in 244 randomly displaced supercells, with Born charges found by perturbation theory with r²SCAN.", "The strongest bonds set the cubic forces' share, which says little of a loosely held atom.", "The carriers' medians are weighted by the heat that each mode carries, and that of the free path needn't be the product of the other two. These medians follow whichever modes still carry the heat, so more scattering can raise them.", "Branches are counted from the lowest at each wavevector.", "The phonons' mesh has 2,366 wavevectors, and a listed mode's share of the heat is that of all its equivalent wavevectors together. The modes nearest Γ also stand for the longer waves that the mesh misses, so their shares, and those of the lowest frequencies, depend on the mesh. The four-phonon rates are sampled at random, so the lifetime and share of a mode that is scattered mostly that way can be far off.", "Tunnelling between branches is in the conductivity, and is left out of the shares of the heat and of the medians.", "The grains' walls are taken to scatter every phonon. The values by axis within one grain have the bulk crystal's tunnelling.", "Wavevectors q are in the reciprocal axes of the conventional cell.", "The remaining notes are on the crystal's structure and ground state.", "The gap in r²SCAN is typically 20 to 30% too narrow, by our tests."], "caution": "The crystal's structure or ground state is in some doubt; see the notes after the results.", "structure": {"cell": {"a": 5.757, "c": 9.043}, "sites": [["In", "2a", 0, 0, 0], ["P", "2c", 0, 0.5, 0.25], ["S", "8g", 0.1953, 0.2688, 0.3693]], "relaxed_in": "r²SCAN", "starting_structure": "a measured one from the Crystallography Open Database"}, "values": {"conductivity_W_per_m_K": 3.9, "conductivity_by_axis_W_per_m_K": {"a": 3.5, "b": 3.5, "c": 4.5}, "isotopically_pure_conductivity_W_per_m_K": 3.9, "conductivity_in_100_nm_grains_W_per_m_K": 2.4, "conductivity_by_axis_within_one_100_nm_grain_W_per_m_K": {"a": 2.2, "b": 2.2, "c": 2.8}, "frequency_below_which_heat_is_carried_in_100_nm_grains_cm-1": {"50%": 46, "90%": 71}, "percent_of_heat_by_the_lowest_three_branches_in_100_nm_grains": 93, "lattice_thermal_diffusivity_mm2_per_s": 2.7, "isochoric_heat_capacity_MJ_per_m3_K": 1.42, "heat_carriers": {"median_free_path_nm": 43, "median_speed_km_per_s": 2.0, "median_lifetime_ps": 20, "percent_of_heat_capacity_that_carries_half_the_heat": 1.6}, "frequency_below_which_heat_is_carried_cm-1": {"50%": 41, "90%": 64}, "percent_of_heat_by_frequency_cm-1": {"0 to 20": 19, "20 to 30": 14, "30 to 40": 15, "40 to 50": 20, "50 to 60": 18, "60 to 70": 7, "70 to 80": 2, "over 80": 4}, "percent_of_heat_by_branch": {"1": 39, "2": 28, "3": 29, "4": 0, "5": 0, "6": 1, "7 to 18": 3}, "modes_that_carry_the_most_heat": [{"branch": 3, "at": "q = (1/13, 0, 0)", "equivalent_wavevectors": 4, "frequency_cm-1": 16, "speed_km_per_s": 3.5, "lifetime_ps": 100, "percent_of_heat": 2.7}, {"branch": 1, "at": "q = (1/13, 0, 1/7)", "equivalent_wavevectors": 8, "frequency_cm-1": 11, "speed_km_per_s": 1.7, "lifetime_ps": 180, "percent_of_heat": 2.2}, {"branch": 3, "at": "q = (1/13, 0, 1/7)", "equivalent_wavevectors": 8, "frequency_cm-1": 27, "speed_km_per_s": 3.9, "lifetime_ps": 30, "percent_of_heat": 1.8}, {"branch": 2, "at": "q = (1/13, 0, 0)", "equivalent_wavevectors": 4, "frequency_cm-1": 12, "speed_km_per_s": 2.6, "lifetime_ps": 120, "percent_of_heat": 1.8}, {"branch": 3, "at": "q = (0, 0, 1/7)", "equivalent_wavevectors": 2, "frequency_cm-1": 18, "speed_km_per_s": 3.3, "lifetime_ps": 120, "percent_of_heat": 1.7}, {"branch": 3, "at": "q = (1/13, 1/13, 0)", "equivalent_wavevectors": 4, "frequency_cm-1": 20, "speed_km_per_s": 3.1, "lifetime_ps": 79, "percent_of_heat": 1.4}, {"branch": 2, "at": "q = (1/13, 0, 1/7)", "equivalent_wavevectors": 8, "frequency_cm-1": 17, "speed_km_per_s": 2.7, "lifetime_ps": 46, "percent_of_heat": 1.3}, {"branch": 2, "at": "q = (1/13, 1/13, 1/7)", "equivalent_wavevectors": 8, "frequency_cm-1": 20, "speed_km_per_s": 2.6, "lifetime_ps": 56, "percent_of_heat": 1.3}], "heat_capacity_weighted_anharmonic_linewidth_percent_of_frequency": 1.3, "cubic_forces_at_classical_thermal_displacements_percent_of_harmonic": 16, "four_phonon_percent_of_heat_carrying_phonons_scattering": 16, "tunnelling_percent_of_conductivity": 1}, "ground_state": {"method": "r²SCAN", "program": "dft", "energy_above_hull_meV_per_atom": 0, "magnetic_order": "none"}, "notes_on_the_results": {"notes": ["The conductivity would be 22% higher without four-phonon scattering, and 1% lower in the relaxation-time approximation.", "Our own correction for the longest sound waves, which phono3py's mesh samples poorly, gives 8% of the conductivity.", "By the fitted force constants, the lowest optical mode at Γ is 85 cm⁻¹, with 81% of its kinetic energy on S and 17% on In; and the lowest mode of the waves that double the cell, at q = (1/2, 0, 1/2), is 40 cm⁻¹, with 55% of its kinetic energy on In and 36% on S. Under 40 cm⁻¹ the fit can be off by tens of cm⁻¹, and can hide a weak instability.", "A separate calculation of its harmonic spectrum, by frozen waves, found no imaginary mode at its own wavevectors.", "The remaining notes are on the crystal's structure and ground state.", "Learned potentials relaxed some other structures of this formula and put them higher, and DFT didn't calculate them, so one may still be lower."]}, "run_times": {"this_property": ["Drawing of randomly displaced supercells: 1 s on 4 vCPUs (AMD EPYC).", "r²SCAN single point, 246 runs: from 5 s (18 atoms, 12 k-points) to 26 s (30 atoms, 12 k-points) on 4 vCPUs (AMD EPYC), summing to 55 min.", "r²SCAN single point, 2 runs (30 atoms, 16 k-points): 8 s each on 16 vCPUs (AMD EPYC).", "r²SCAN DFPT permittivity and Born charges with their ground state (6 atoms, 5×5×5 k-mesh, further k-points of its own for the field's response): 7 s on 16 vCPUs (Intel Xeon).", "phono3py and FourPhonon, phonon Boltzmann transport with three-phonon scattering and randomly sampled four-phonon processes, after a fit of force constants to given forces (6 atoms, 2,366 three-phonon q-points): 4.2 min on 16 vCPUs (AMD EPYC).", "Together these used 4.9 vCPU-hours."]}}